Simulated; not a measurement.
{"formula": "VO", "space_group": "Pmmn", "property": "band gap and magnetic moments under pressure", "method": {"name": "r²SCAN+U (U = 1 eV on V), from cells of slightly less and more volume with the shape and atoms relaxed, at 0 K", "program": "dft", "known_error": "In our tests of r²SCAN on nine mostly stiff crystals without moments, the gap's dE/d ln V was on average 1.0 eV from the measured one and its dE/dP 7 meV per GPa, though a soft crystal's error per GPa can be many times that, and those tests say nothing of a magnet's slopes."}, "notes": ["The remaining notes are on the crystal's structure and ground state.", "In our tests on oxides, the gap in r²SCAN with a U missed measured ones by 0.5 eV on average, and was about as often too wide as too narrow.", "r²SCAN+U can choose the wrong magnetic order, or give one to a crystal that really has none."], "caution": "Some of these results are doubtful; see the notes after them.", "values": {"gap_slope_with_pressure_meV_per_GPa": null, "gap_slope_with_log_volume_eV": null, "least_direct_gap_slope_with_log_volume_eV": null, "log_moment_slope_with_log_volume": 0.37, "hydrostatic_bulk_modulus_GPa": 178}, "structure": {"origin_choice": 2, "cell": {"a": 3.149, "b": 4.299, "c": 2.958}, "sites": [["V", "2a", 0.25, 0.25, 0.2146], ["O", "2b", 0.25, 0.75, 0.2818]], "relaxed_in": "r²SCAN+U (U = 1 eV on V)", "starting_structure": "a calculated one from the Materials Project"}, "ground_state": {"method": "r²SCAN+U", "program": "dft", "energy_above_hull_meV_per_atom": 0, "band_gap_eV": 2.28, "magnetic_order": "antiferromagnetic"}, "notes_on_the_results": {"notes": ["With 2% less and more volume (steps of 0.02 in ln V), and the shape and atoms relaxed, in the same magnetic order, the pressure changes by +3.70 and −3.42 GPa, which is a bulk modulus of 178 GPa. Each 1% of volume changes a by 0.22%, b by 0.36% and c by 0.42%.", "The r²SCAN+U gap changes by +2 meV when squeezed and by −31 meV when stretched. Those make no single slope. The squeezed side alone gives a dE/d ln V of −0.12 eV and the stretched side −1.54, and neither counts as a result.", "The least direct gap changes by −19 meV when squeezed and by −27 meV when stretched. Those make no single slope. The squeezed side alone gives a dE/d ln V of 0.93 eV and the stretched side −1.36, and neither counts as a result.", "The integral of the spin density's size, which is 1.36 μB per atom, changes by −0.77% when squeezed and by +0.73% when stretched, so d ln m/d ln V is 0.37.", "The remaining notes are on the crystal's structure and ground state.", "The crystal's relaxation began in space group P4/nmm with 4 atoms in the primitive cell, and didn't keep that symmetry.", "The lowest calculated mixture of competing phases rests on the fitted energy of V, with which that metal's compounds are usually off by 0.1 eV for each of its atoms, and seldom by over 0.3. Alloys and other metal-rich compounds of V are left out in r²SCAN+U, and one of them might lower the mixture."]}, "run_times": {"this_property": ["r²SCAN+U relaxation in a fixed cell, 6 runs (8 atoms, 480 k-points, spin-polarised): from 6 s (1 step) to 12 s (5 steps) on 16 vCPUs (AMD EPYC), summing to 53 s.", "r²SCAN+U single point with band energies, 3 runs (8 atoms, 480 k-points, spin-polarised): from 14 s (bands at 74 k-points) to 14 s (bands at 80 k-points) on 4 vCPUs (AMD EPYC), summing to 42 s.", "Together these used 17 vCPU-minutes."]}}